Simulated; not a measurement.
{"formula": "Sr2Zn(OH)6", "space_group": "P2_1/c", "property": "relaxed structure and formation energy", "method": {"name": "r²SCAN", "program": "dft", "known_error": "On oxides and halides in our tests, it missed measured formation enthalpies by 0.07 eV per atom and volumes by 1% on average. Its competing phases and elements may have used any of our builds. Put on one zero, their energies agreed within 0.13 meV per atom in nine of ten, but about one magnetic run in fifty ended in another state."}, "notes": ["The hull is built from a list of measured and predicted phases of these elements, in the same method. Most of those were relaxed by a learned potential and then loosely by DFT, which in a few left the potential's cell as it was.", "The formation energy leaves out zero-point energy, which matters with so much hydrogen.", "A label such as O1 counts that element's sites, in the structure's order.", "The formation energy is relative to fcc Sr (ferromagnetic in r²SCAN, unlike the real metal; the moments lower that metal by about 8 meV per Sr atom), hcp Zn, O₂ molecules and H₂ molecules.", "The gap in r²SCAN is typically 20 to 30% too narrow, by our tests."], "structure": {"cell": {"a": 5.716, "b": 6.184, "c": 9.849, "beta": 124.78}, "sites": [["Sr", "4e", 0.2812, 0.0753, 0.746], ["Zn", "2a", 0, 0, 0], ["O", "4e", 0.1415, 0.0314, 0.2473], ["O", "4e", 0.2172, 0.7191, 0.0484], ["O", "4e", 0.3878, 0.2107, 0.0556], ["H", "4e", 0.2906, 0.5755, 0.8093], ["H", "4e", 0.3029, 0.7177, 0.9874], ["H", "4e", 0.2868, 0.1818, 0.469]], "relaxed_in": "r²SCAN", "before_relaxation": {"source": "a measured one from the Crystallography Open Database", "space_group": "P2_1/c", "cell": {"a": 5.794, "b": 6.16, "c": 9.89, "beta": 124.62}, "sites": [["Sr", "4e", 0.2828, 0.0754, 0.7498], ["Zn", "2a", 0, 0, 0], ["O", "4e", 0.1361, 0.0312, 0.2462], ["O", "4e", 0.2211, 0.7166, 0.0527], ["O", "4e", 0.378, 0.2039, 0.055], ["H", "4e", 0.25, 0.6, 0.81], ["H", "4e", 0.254, 0.71, 0.994], ["H", "4e", 0.333, 0.21, 0.523]]}}, "values": {"formation_energy_eV_per_atom": -1.757, "energy_above_hull_meV_per_atom": 0, "cohesive_energy_eV_per_atom": 4.16, "band_gap_eV": 4.18, "gap_is_direct": true, "least_direct_gap_eV": 4.18, "density_g_per_cm3": 3.98, "volume_Å3_per_atom": 9.53, "magnetic_order": "none", "dimensions_of_bonding": 3, "is_polar": false, "nearest_neighbours_Å": {"O–H": 0.97, "Zn–O": 2.03, "Sr–O": 2.51}, "neighbours": {"Sr": "8 O at 2.51 to 2.87 Å [1 more O at 3.33 Å]", "Zn": "6 O (2 at 2.03, 2 at 2.09 and 2 at 2.35 Å) [ZnO₆ octahedron, uneven bonds]", "O1": "1 H at 0.97 Å, 1 Zn at 2.09 Å and 2 Sr at 2.54 and 2.56 Å", "O2": "1 H at 0.97 Å, 1 Zn at 2.03 Å and 3 Sr (1 at 2.53, 1 at 2.70 and 1 at 2.81 Å)", "O3": "1 H at 0.97 Å, 1 Zn at 2.35 Å and 3 Sr (1 at 2.51, 1 at 2.63 and 1 at 2.87 Å)", "H1, H2 and H3": "1 O at 0.97 Å, facing 1 O at 2.03 to 2.09 Å (O–H···O 156 to 178°)"}, "shortest_distances_of_other_pairs_Å": {"Sr–Zn": 3.3, "Sr–Sr": 3.95}, "lowest_mixture_of_other_formulas": [{"formula": "Sr(OH)2·H2O", "space_group": "Pmc2_1", "share_of_atoms": 0.533, "formation_energy_eV_per_atom": -1.638, "structure_is_from": "the Materials Project"}, {"formula": "Sr(OH)2", "space_group": "Pnma", "share_of_atoms": 0.333, "formation_energy_eV_per_atom": -1.973, "structure_is_from": "the Materials Project"}, {"formula": "ZnO", "space_group": "P6_3mc", "share_of_atoms": 0.133, "formation_energy_eV_per_atom": -1.636, "structure_is_from": "the Materials Project"}], "energy_above_that_mixture_meV_per_atom": -7}, "measured": ["The calculation began from the structure of COD 1541004 (Stahl and Jacobs, Zeitschrift für anorganische und allgemeine Chemie 624, 17, 1998)."], "notes_on_the_results": {"notes": ["DFT reaches this structure both by itself and after a learned potential has taken the relaxation's first steps. No distortion of lower symmetry was looked for, except any that an order of spins or orbitals brings, so the crystal may be unstable against one.", "Through its 8 O, Sr shares a face with 1 Zn, edges with 4 Sr and 2 Zn, and corners with 6 Sr and 1 Zn. Through its 6 O, Zn shares faces with 2 Sr, edges with 4 Sr, and corners with 2 Sr.", "Another structure of this formula, one from the Materials Project in space group P2_1/c too but with its atoms arranged differently, lies 620 meV per atom above the crystal.", "No moments survive from a start with parallel spins.", "The band gap is direct, at Γ."]}, "run_times": {"relaxation_and_ground_state": ["The learned potential PET-MAD, first guess at the structure, which DFT may not use (30 atoms): 12 s on 4 vCPUs (Intel Xeon).", "r²SCAN single point, 3 runs (30 atoms): from 7 s to 12 s (both of those: 36 k-points, spin-polarised) on 16 vCPUs (AMD EPYC), summing to 27 s.", "r²SCAN relaxation, 2 runs (30 atoms): 10 s (36 k-points, 6 steps) and 10 s (24 k-points, 7 steps) on 16 vCPUs (AMD EPYC).", "r²SCAN single point with band energies (30 atoms, 36 k-points, bands at 96 k-points): 14 s on 16 vCPUs (AMD EPYC).", "r²SCAN single point with band energies (30 atoms, 36 k-points, bands at 5 k-points): 12 s on 4 vCPUs (AMD EPYC).", "Together these used 18 vCPU-minutes."]}}